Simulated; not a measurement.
{"formula": "C30H34", "space_group": "P-1", "property": "Bader charges", "method": {"name": "r²SCAN+rVV10, with Bader's analysis of the density", "program": "our DFT code", "known_error": "In our tests on over 100 crystals, our DFT code's and VASP's mean charges of an element differed by 0.01 e in the median, and by about 0.3 e at most, in perchlorates, where our DFT code's match a calculation with all the electrons."}, "notes": ["Sites are numbered by element in the order of the structure's list, and are given only where an element's atoms differ by 0.05 e or more.", "A Bader charge is not an oxidation state: in a salt it's usually smaller, and in an alloy it also counts how the atoms share the space.", "Our own script averages the atoms' charges, and gives any maximum of the density on a bond between two like atoms of a non-metal or metalloid to those atoms."], "caution": "The crystal's structure or ground state is in some doubt; see the notes after the results.", "values": {"mean_charges_e": {"C": -0.01, "H": 0.01}, "charges_of_unlike_sites_e": {"C1": 0.04, "C2": 0.03, "C3": -0.02, "C4": -0.03, "C5": -0.02, "C6": -0.03, "C7": 0.04, "C8": 0.03, "C9": -0.02, "C10": -0.05, "C11": -0.03, "C12": -0.02, "C13": -0.04, "C14": 0.01, "C15": -0.05, "H1": 0.0, "H2": 0.0, "H3": 0.01, "H4": 0.0, "H5": 0.0, "H6": 0.01, "H7": 0.0, "H8": 0.01, "H9": 0.0, "H10": 0.04, "H11": -0.01, "H12": 0.0, "H13": 0.05, "H14": -0.01, "H15": -0.01, "H16": 0.0, "H17": 0.04}, "mean_basin_volumes_Å3": {"C": 9.6, "H": 6.9}}, "structure": {"cell": {"a": 4.638, "b": 10.174, "c": 11.679, "alpha": 84.05, "beta": 80.97, "gamma": 86.05}, "sites": [["C", "2i", 0.0194, 0.2803, 0.2042], ["C", "2i", 0.0326, 0.0305, 0.733], ["C", "2i", 0.0757, 0.5396, 0.6553], ["C", "2i", 0.1243, 0.8132, 0.8561], ["C", "2i", 0.1233, 0.1638, 0.5376], ["C", "2i", 0.1545, 0.9467, 0.8282], ["C", "2i", 0.1965, 0.6561, 0.7008], ["C", "2i", 0.2603, 0.0712, 0.6275], ["C", "2i", 0.278, 0.7712, 0.9551], ["C", "2i", 0.3142, 0.6532, 0.0208], ["C", "2i", 0.3289, 0.9942, 0.9084], ["C", "2i", 0.4032, 0.8845, 0.9839], ["C", "2i", 0.3899, 0.243, 0.8606], ["C", "2i", 0.43, 0.1176, 0.9246], ["C", "2i", 0.4835, 0.6479, 0.1129], ["H", "2i", 0.0182, 0.462, 0.7257], ["H", "2i", 0.0534, 0.8831, 0.492], ["H", "2i", 0.0781, 0.8797, 0.233], ["H", "2i", 0.0291, 0.2545, 0.5747], ["H", "2i", 0.1217, 0.4302, 0.3832], ["H", "2i", 0.1365, 0.0219, 0.2966], ["H", "2i", 0.1117, 0.3589, 0.1402], ["H", "2i", 0.204, 0.2306, 0.2423], ["H", "2i", 0.2349, 0.4962, 0.5884], ["H", "2i", 0.218, 0.564, 1.0042], ["H", "2i", 0.2583, 0.7322, 0.6293], ["H", "2i", 0.2819, 0.1923, 0.461], ["H", "2i", 0.2598, 0.2531, 0.7906], ["H", "2i", 0.3596, 0.9819, 0.5891], ["H", "2i", 0.3979, 0.6242, 0.736], ["H", "2i", 0.4387, 0.1185, 0.6556], ["H", "2i", 0.5144, 0.5539, 0.1636]], "relaxed_in": "r²SCAN+rVV10", "starting_structure": "a measured one from the Crystallography Open Database"}, "ground_state": {"method": "r²SCAN+rVV10", "program": "our DFT code", "energy_above_hull_meV_per_atom": 104, "magnetic_order": "none"}, "notes_on_the_results": {"notes": ["The basins leave out 3% of the cell, where the density is under 0.001 electrons per bohr³.", "The remaining notes are on the crystal's structure and ground state.", "Its volume ends 9% smaller than in the measured structure from which it began. The calculation leaves out thermal and zero-point expansion.", "In our tests on crystals of molecules, so narrow a gap in r²SCAN+rVV10 was typically 25 to 40% narrower than HSE06's, which may itself be too narrow."]}, "run_times": {"this_property": ["Our DFT code, r²SCAN+rVV10 single point with Bader charges (64 atoms, 84 k-points): 35 s on 16 vCPUs (AMD EPYC)."]}}